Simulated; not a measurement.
{"formula": "Dy(SO4)F", "space_group": "Pnma", "property": "refractive index and optical absorption", "method": {"name": "r²SCAN by independent particles, moved to HSE06's gap, without excitons, local fields, phonons or spin–orbit coupling", "program": "our DFT code", "known_error": "We have no test with 4f electrons held in the core, and in our tests on 54 other crystals with direct gaps over 1.2 eV, it missed the refractive index measured below the gap by 3% on average."}, "notes": ["The 4f electrons of Dy are held in the core, so every transition from or to them is missing, and the real crystal can absorb light below these onsets.", "The onsets share the error of HSE06's gap. In our tests on 19 crystals other than halides to which it gave over 6 eV, HSE06 missed the measured gap, mostly an edge of absorption, by 0.65 eV on average, and was usually too narrow.", "Coordinates of k are in the reciprocal axes of the conventional cell.", "The remaining notes are on the crystal's structure and ground state.", "Dy is calculated as trivalent, with its 4f electrons held in the core, so their moment and levels are left out. Its PAW file is pslibrary's, regenerated with an added f projector that was set by agreement with VASP.", "The gap in r²SCAN is usually too narrow, but the 4f levels that are left out, above all Pr's and Tb's, can really lie inside a wide gap, and make the real one narrower still."], "structure": {"cell": {"a": 8.309, "b": 6.929, "c": 6.365}, "sites": [["Dy", "4c", 0.0513, 0.25, 0.1498], ["S", "4c", 0.406, 0.25, 0.8133], ["O", "4c", 0.0184, 0.25, 0.5113], ["O", "4c", 0.239, 0.25, 0.8806], ["O", "8d", 0.0622, 0.5814, 0.1721], ["F", "4c", 0.2916, 0.25, 0.2974]], "relaxed_in": "r²SCAN", "starting_structure": "a guess, made by putting other elements into another crystal's structure, and relaxing or resizing it with learned potentials"}, "values": {"refractive_index_at_long_wavelengths": 1.63, "electronic_permittivity": 2.65, "refractive_index_at_589_nm": 1.64, "refractive_index_at_589_nm_by_polarisation": {"along a": 1.65, "along b": 1.62, "along c": 1.65}, "birefringence_at_long_wavelengths": 0.03, "birefringence_at_589_nm": 0.031, "abbe_number": 78, "onset_of_direct_absorption_at_1_per_μm_eV": 8.23, "onset_above_band_gap_eV": 0.06, "onset_of_direct_absorption_at_10_per_μm_eV": 8.58, "direct_absorption_at_589_nm_per_μm": 0, "efficiency_of_an_ideal_solar_cell_0.5_μm_thick_by_direct_absorption_percent": 0.0}, "ground_state": {"method": "r²SCAN", "program": "our DFT code", "energy_above_hull_meV_per_atom": 0, "magnetic_order_without_4f_moments": "none"}, "notes_on_the_results": {"notes": ["Every transition is moved up by 1.24 eV, which makes the least direct gap 8.23 eV, as in HSE06. The band gap in HSE06 is 8.17 eV, and without phonons nothing is absorbed between the two.", "The transition across r²SCAN's least direct gap, at a point near k = (0, 0.2, 0), is allowed: its Kane energy 2|p|²/m is 1.11 eV, as a mean over polarisations (3.3 along a, 0.00 along b and 0.00 along c).", "Some polarisation reaches 1 per μm at 8.23 eV, and at 8.45 eV all of them do, a spread of 0.22 eV. By axis, it is first reached at 8.23 eV along a, 8.33 eV along b and 8.45 eV along c.", "Up to 15 eV, the mean ε₂, smoothed by 0.1 eV, has peaks of 2.0 at 9.1 eV and 3.9 at 12.1 eV."]}, "run_times": {"this_property": ["Our DFT code, HSE06 single point with band energies (28 atoms, 3×3×3 k-mesh, bands at 8 k-points): 8.7 min on 16 vCPUs (Intel Xeon).", "Our DFT code, r²SCAN single point with independent-particle optics (28 atoms, 48 k-points, 24-point k-mesh for the optics, 208 bands, k·p interpolation between the k-points): 3.2 min on 4 vCPUs (Intel Xeon).", "Our DFT code, r²SCAN single point with independent-particle optics (28 atoms, 48 k-points, 1 k-point for the optics, 81 empty bands): 77 s on 4 vCPUs (Intel Xeon).", "Together these used 2.6 vCPU-hours."]}}